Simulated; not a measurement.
{"formula": "Na3VB6O13", "space_group": "P2_12_12_1", "property": "the gap and the moments in HISS, a hybrid with two range separations", "method": {"name": "a middle-range hybrid, starting from the crystal as relaxed in r²SCAN", "program": "dft", "run_in": "HISS", "in_general": "HISS has exact exchange only at middle range (Lucero et al., 2012). Spin–orbit coupling and zero-point motion are left out. Allowing for those, in our tests it usually beat HSE06 in main-group semiconductors above 1.5 eV (tetrahedral ones mostly within 0.3), copper and silver halides, and wide-gap ionic crystals, though there it stays too narrow. Narrower gaps were too wide, and transition-metal oxides' by up to 3 eV. The DFT code gives the levels and the moments, and our own scripts find the band edges among them.", "caveats": ["The authors of HISS fitted its three parameters partly to the band gaps of a small set of solids, and this crystal may have been among them."]}, "notes": ["The DFT code calculated the crystal as relaxed in r²SCAN, with no atom moved, in HISS, which has exact exchange only at middle range, on PBE: at most 36%, where two electrons are 0.8 Å apart, and none where they meet or are far apart."], "structure": {"cell": {"a": 7.657, "b": 10.181, "c": 12.463}, "sites": [["Na", "4a", 0.1306, 0.0046, 0.0196], ["Na", "4a", 0.2326, 0.291, 0.2638], ["Na", "4a", 0.243, 0.7261, 0.2621], ["V", "4a", 0.0502, 0.989, 0.7466], ["B", "4a", 0.0327, 0.6299, 0.0778], ["B", "4a", 0.033, 0.3707, 0.0767], ["B", "4a", 0.094, 0.0014, 0.2741], ["B", "4a", 0.1972, 0.2739, 0.5056], ["B", "4a", 0.1997, 0.7261, 0.5047], ["B", "4a", 0.2258, 0.5015, 0.9424], ["O", "4a", 0.0259, 0.8439, 0.8027], ["O", "4a", 0.0293, 0.1174, 0.3111], ["O", "4a", 0.0436, 0.0992, 0.8432], ["O", "4a", 0.0353, 0.8846, 0.3138], ["O", "4a", 0.1066, 0.8395, 0.497], ["O", "4a", 0.1117, 0.5003, 0.0414], ["O", "4a", 0.1138, 0.1574, 0.4916], ["O", "4a", 0.122, 0.5169, 0.8442], ["O", "4a", 0.1561, 0.3856, 0.4484], ["O", "4a", 0.1663, 0.7285, 0.0761], ["O", "4a", 0.1696, 0.2737, 0.0794], ["O", "4a", 0.1746, 0.6207, 0.4372], ["O", "4a", 0.2243, 0.0013, 0.1978]], "relaxed_in": "r²SCAN", "starting_structure": "a measured one from the Crystallography Open Database"}, "values": {"band_gap_by_HISS_in_eV": 5.94, "excess_of_the_least_direct_gap_over_the_band_gap_by_HISS_in_eV": 0}, "notes_on_the_results": {"notes": ["Band gap (HISS): 5.94 eV, direct, at Γ. r²SCAN's own gap is 3.85 eV, and direct."]}, "run_times": {"this_calculation": ["HISS single point with band energies (92 atoms, 8 k-points, bands at 4 k-points): 11 min on 32 vCPUs (AMD EPYC)."]}}